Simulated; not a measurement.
{"formula": "Mg2AuGa", "space_group": "P2_1/m", "property": "Mössbauer parameters", "of": {"nucleus": "197Au"}, "method": {"name": "r²SCAN", "program": "dft", "known_error": "Those of linear gold(I) were 11 to 38% too small, and those of square-planar gold(III) up to 1.9 mm/s off, most of all where the measured one is near zero."}, "notes": ["Spin–orbit coupling is left out, which can move the gradients at and beside Au. In our tests it moved some heavy elements' by next to nothing, and Bi's in Bi₂Se₃ by over half.", "The line was fitted to shifts from −1.47 to +2.45 mm/s, so one outside that range may be further off."], "values": {"sites": {"Au": {"isomer_shift_mm_per_s": null, "quadrupole_splitting_mm_per_s": 1.98, "Vzz_1e21_V_per_m2": 18.5, "asymmetry": 0.23, "Vzz_axis": "towards a neighbouring Ga"}}}, "structure": {"cell": {"a": 5.455, "b": 4.368, "c": 6.528, "beta": 107.41}, "sites": [["Mg", "2e", 0.1543, 0.25, 0.4217], ["Mg", "2e", 0.2129, 0.25, 0.9214], ["Au", "2e", 0.6275, 0.25, 0.3071], ["Ga", "2e", 0.6641, 0.25, 0.7661]], "relaxed_in": "r²SCAN", "starting_structure": "a calculated one from the Alexandria database"}, "ground_state": {"method": "r²SCAN", "program": "dft", "energy_above_hull_meV_per_atom": 6, "magnetic_order": "none"}, "notes_on_the_results": {"notes": ["The parameters are for atoms at rest. Velocities are for the γ ray of 77.3 keV. The splitting has the sign of eQVzz, for the ground level's tabulated quadrupole moment Q of +547 mb (Stone, IAEA, INDC(NDS)-0833, 2021).", "At Au the isomer shift comes out as +4.89 mm/s.", "By Löwdin's projections in the DFT code, Au's d orbitals hold 9.72 electrons, and dxy + dx²−y² − (dxz + dyz)/2 − dz² is −0.03, with z along the axis of Vzz. These counts move charge from anions to cations, so they compare only between sites with like neighbours, and to about 0.03 electron. A positive imbalance makes Vzz more positive, but uneven p orbitals, which aren't counted, often outweigh it.", "The isomer shift is against a source in Pt, from the density at the nucleus by a straight line that is fitted to the measured shifts of 12 sites. It misses those by nearly a fifth of their range, so the shift isn't given as a value."]}, "run_times": {"this_property": ["r²SCAN single point with electric field gradients (8 atoms, 2,704 k-points): 77 s on 16 vCPUs (Intel Xeon).", "r²SCAN single point with electric field gradients on a coarser k-mesh as a check (8 atoms, 1,260 k-points): 36 s on 4 vCPUs (Intel Xeon).", "r²SCAN single point (8 atoms, 588 k-points): 11 s on 16 vCPUs (AMD EPYC).", "Together these used 26 vCPU-minutes."]}}